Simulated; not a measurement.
{"formula": "HgZnSe2", "space_group": "Pmn2_1", "property": "Seebeck coefficient against doping and temperature", "of": {"carriers": "holes"}, "method": {"name": "Boltzmann equation at a constant relaxation time, on r²SCAN's bands with spin–orbit coupling and without rVV10", "program": "The DFT code and BoltzTraP2 26.3.1", "known_error": "In our tests on 18 doped crystals with gaps under 1 eV in r²SCAN, it missed 76 measured coefficients by 24 μV/K in the median, and nine in ten by under 100."}, "notes": ["BoltzTraP2 interpolated the bands from 136 k-points that symmetry leaves distinct, and misses further points near the edges by about 1 meV.", "The undoped values hang on the gap, and the coefficient above all on the assumption that electrons and holes have the same relaxation time. At 300 K they hold only for a perfect crystal, since a real one's defects can outnumber so few carriers.", "Each mass is that of one parabolic band with as many holes and the same conductivity or Seebeck coefficient. Those are of the holes alone, and count the undoped crystal's own among them.", "The values without an axis are for grains of all orientations side by side.", "While one sign of carrier conducts, the coefficient depends on how the relaxation time changes with energy, and not on its length. The second set of values has scattering in proportion to the density of states, which in doped crystals missed measurements by more, nearly always falling short, and sometimes had the wrong sign.", "Doping only moves the Fermi level in the static crystal's bands, which is crude at 10²¹ per cm³. Phonon drag and polarons are left out, and whether the crystal can be so doped or so heated isn't calculated."], "caution": "Some of these results are doubtful; see the notes after them.", "values": {"net_doping_per_cm3": [1e+18, 1e+19, 1e+20, 1e+21], "seebeck_coefficient_microvolt_per_K": {"300 K": [408, 224, 88, 35], "600 K": [153, 328, 164, 68], "900 K": [-129, 226, 223, 99]}, "seebeck_coefficient_with_scattering_by_density_of_states_microvolt_per_K": {"300 K": [312, 136, 30, 16], "600 K": [-322, 76, 79, 23], "900 K": [-186, -248, 51, 33]}, "seebeck_coefficient_by_axis_microvolt_per_K": {"a": {"300 K": [398, 213, 76, 32], "600 K": [269, 314, 148, 61], "900 K": [-52, 277, 206, 89]}, "b": {"300 K": [449, 264, 113, 30], "600 K": [-44, 350, 184, 64], "900 K": [-201, 109, 233, 98]}, "c": {"300 K": [464, 276, 123, 45], "600 K": [-8, 376, 212, 86], "900 K": [-178, 180, 270, 121]}}, "conductivity_over_relaxation_time_1e18_per_ohm_m_s": {"300 K": [0.077, 0.7, 4.7, 24], "600 K": [0.087, 0.48, 3.9, 23], "900 K": [0.51, 0.49, 3.3, 23]}, "conductivity_over_relaxation_time_by_axis_1e18_per_ohm_m_s": {"a": {"300 K": [0.19, 1.7, 10, 40], "600 K": [0.16, 1.1, 8.1, 40], "900 K": [0.68, 0.91, 6.5, 38]}, "b": {"300 K": [0.022, 0.21, 2.0, 11], "600 K": [0.052, 0.19, 1.8, 11], "900 K": [0.44, 0.27, 1.5, 11]}, "c": {"300 K": [0.019, 0.19, 1.9, 19], "600 K": [0.05, 0.2, 1.9, 19], "900 K": [0.42, 0.3, 1.9, 19]}}, "undoped_seebeck_coefficient_microvolt_per_K": {"300 K": -374, "600 K": -214, "900 K": -160}, "undoped_seebeck_coefficient_with_scattering_by_density_of_states_microvolt_per_K": {"300 K": -525, "600 K": -255, "900 K": -169}, "undoped_seebeck_coefficient_by_axis_microvolt_per_K": {"a": {"300 K": -212, "600 K": -134, "900 K": -102}, "b": {"300 K": -522, "600 K": -280, "900 K": -209}, "c": {"300 K": -524, "600 K": -273, "900 K": -194}}, "undoped_conductivity_over_relaxation_time_1e18_per_ohm_m_s": {"300 K": 0.0021, "600 K": 0.13, "900 K": 0.6}, "undoped_conductivity_over_relaxation_time_by_axis_1e18_per_ohm_m_s": {"a": {"300 K": 0.003, "600 K": 0.17, "900 K": 0.76}, "b": {"300 K": 0.0017, "600 K": 0.11, "900 K": 0.54}, "c": {"300 K": 0.0016, "600 K": 0.1, "900 K": 0.51}}, "undoped_carriers_of_each_sign_per_cm3": {"300 K": 3900000000000000.0, "600 K": 3.1e+17, "900 K": 1.8e+18}, "fermi_level_below_the_valence_band_top_eV": {"300 K": [-0.06, 0.01, 0.1, 0.34], "600 K": [-0.19, -0.07, 0.07, 0.33], "900 K": [-0.29, -0.17, 0.02, 0.31]}, "conductivity_mass_in_electron_masses": {"300 K": [0.36, 0.4, 0.6, 1.2], "600 K": [0.57, 0.59, 0.72, 1.2], "900 K": [0.76, 0.77, 0.85, 1.2]}, "seebeck_mass_in_electron_masses": {"300 K": [0.52, 0.55, 0.66, 1.2], "600 K": [0.66, 0.67, 0.75, 1.2], "900 K": [0.79, 0.8, 0.86, 1.2]}, "highest_power_factor_over_relaxation_time_1e10_W_per_m_K2_s": {"300 K": 4.1, "600 K": 11, "900 K": 22}, "doping_at_that_power_factor_per_cm3": {"300 K": 3e+19, "600 K": 8e+20, "900 K": 1e+21}, "seebeck_coefficient_at_that_power_factor_microvolt_per_K": {"300 K": 146, "600 K": 73, "900 K": 99}, "with_a_coefficient_of_at_least_100_microvolt_per_K": {"highest_power_factor_over_relaxation_time_1e10_W_per_m_K2_s": {"600 K": 11, "900 K": 22}, "doping_at_that_power_factor_per_cm3": {"600 K": 2e+20, "900 K": 1e+21}, "seebeck_coefficient_at_that_power_factor_microvolt_per_K": {"600 K": 127, "900 K": 101}}, "gap_of_these_bands_eV": 0.32}, "structure": {"cell": {"a": 4.126, "b": 7.275, "c": 6.785}, "sites": [["Hg", "2a", 0, 0.0999, 0], ["Zn", "2a", 0, 0.4208, 0.4967], ["Se", "2a", 0, 0.1036, 0.6089], ["Se", "2a", 0, 0.4406, 0.134]], "relaxed_in": "r²SCAN+rVV10", "starting_structure": "a calculated one from the Alexandria database"}, "ground_state": {"method": "r²SCAN+rVV10", "program": "dft", "energy_above_hull_meV_per_atom": 33, "magnetic_order": "none"}, "notes_on_the_results": {"notes": ["The undoped crystal's own electrons and holes change the coefficient by 10 μV/K or more up to 10¹⁸ per cm³ at 600 K and up to 10¹⁹ at 900 K, and the second set's often at heavier doping and lower temperature too. Those values, of which some even have their sign reversed, hang on the gap, and on giving electrons and holes the same relaxation time. r²SCAN usually makes a gap too narrow. HSE06 gives these bands a gap of 0.81 eV.", "The bands have a gap of 0.32 eV, against a gap of 0.36 eV without spin–orbit coupling.", "Within 0.3 eV of their top, the valence bands have maxima at Γ (one valley) and at Γ (one valley, 0.25 eV lower).", "The highest power factor is sought among the dopings of 10¹⁷ to 10²¹ per cm³ that give the coefficient the carriers' own sign, and leave the Fermi level within 0.5 eV of the gap. At 900 K it is still rising at one of those limits. At 600 and 900 K its coefficient is under 100 μV/K in size, so the carriers' own conduction of heat would leave a poor thermoelectric.", "The remaining notes are on the crystal's structure and ground state.", "Another structure of this formula, one from Alexandria in space group I-42d, lies 17 meV per atom below the crystal.", "In r²SCAN+rVV10, a gap as narrow as this crystal's is often half the real one, or less."]}, "run_times": {"this_property": ["r²SCAN single point, 2 runs (8 atoms): 9 s (48 k-points) and 26 s (180 k-points) on 4 vCPUs (AMD EPYC).", "r²SCAN single point with band energies (8 atoms, 120 k-points, bands at 142 k-points): 21 s on 16 vCPUs (AMD EPYC).", "r²SCAN single point with band energies (8 atoms, 120 k-points, bands at 4 k-points): 10 s on 4 vCPUs (AMD EPYC).", "r²SCAN+SOC single point with band energies, 4 runs (8 atoms, 90 k-points): from 16 s (bands at 48 k-points) to 26 s (bands at 23 k-points) on 16 vCPUs, summing to 91 s.", "BoltzTraP2, band interpolation and Boltzmann transport (8 atoms, 10 bands, 136 irreducible k-points): 8 s on 4 vCPUs (AMD EPYC).", "BoltzTraP2, band interpolation and search for valleys (8 atoms, 10 bands, 136 irreducible k-points): 6 s on 4 vCPUs (AMD EPYC).", "Together these used 34 vCPU-minutes."]}}